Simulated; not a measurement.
{"formula": "Y2Sc2BCl5", "space_group": "C2/m", "property": "optical response and colour of a metal", "method": {"name": "r²SCAN", "program": "dft", "known_error": "In our tests on 21 metals, its reflectance near 633 nm missed the measured one by 4 percentage points in the median, but by 19 to 28 in copper, TiN and AuAl₂, and in an earlier test by 38 in VN."}, "notes": ["The spectrum is that of independent particles, without local fields or spin–orbit coupling. The free electrons' damping isn't calculated, but taken as 0.1 eV. The transitions between bands are smeared by 0.1 eV, and their lifetimes, which would smooth peaks and dips, are left out.", "A reflectance is a flat surface's at normal incidence, and the colour is that of its mirror reflection in daylight. They and ε are means over polarisations. The film is free-standing and has that mean ε, and the sunlight is AM1.5G. The sphere is far smaller than the wavelength, and a value for a range is a mean over photon energy.", "The lowest plasmon is taken as the first energy at which ε₁ rises through zero with an ε₂ under 2, or under 5 if that zero is sharp. The strongest peak of energy loss can lie far higher."], "values": {"unscreened_plasma_energy_of_free_electrons_eV": 2.14, "least_unscreened_plasma_energy_over_polarisations_eV": 0.83, "polarisation_of_plasmon_and_onset": "in the direction in which the crystal conducts best", "lowest_plasmon_eV": 1.32, "interband_onset_eV": null, "width_of_clear_window_above_plasmon_eV": 0.0, "reflectance_percent": {"450 nm": 22, "550 nm": 27, "633 nm": 32, "650 nm": 32}, "permittivity_at_633_nm": {"ε1": 5.2, "ε2": 7.0}, "interband_ε2": {"0.5 eV": 3.4, "0.75 eV": 0.99, "1 eV": 0.69, "1.25 eV": 1.0, "1.5 eV": 3.5, "2 eV": 6.9, "3 eV": 2.3, "5 eV": 3.4}, "colour_CIELAB": {"L*": 60, "a*": 1, "b*": 9, "C*": 9}, "sunlight_absorbed_by_an_opaque_piece_percent": 71, "daylight_through_a_10_nm_film_percent": 55, "width_of_hyperbolic_range_eV": 0.67, "absorption_of_a_small_sphere_in_water_um2_per_um3": {"400 to 700 nm": 20, "700 to 1350 nm": 9.6}, "mean_interband_ε2_from_800_to_2500_nm": 1.5}, "structure": {"cell": {"a": 16.41, "b": 3.709, "c": 7.834, "beta": 103.59}, "sites": [["Y", "4i", 0.5005, 0, 0.2193], ["Sc", "4i", 0.1454, 0, 0.0756], ["B", "2a", 0, 0, 0], ["Cl", "2c", 0, 0, 0.5], ["Cl", "4i", 0.3254, 0, 0.145], ["Cl", "4i", 0.3277, 0, 0.6855]], "relaxed_in": "r²SCAN", "starting_structure": "a calculated one from the Open Quantum Materials Database"}, "ground_state": {"method": "r²SCAN", "program": "dft", "energy_above_hull_meV_per_atom": 21, "magnetic_order": "none"}, "notes_on_the_results": {"notes": ["The free electrons' plasma energy is 2.14 eV (3.5 along b, 1.1 at 35° from c and 0.8 at 49° from a). The plasmon is given for light polarised in the direction in which the crystal conducts best. With the transitions between bands, the lowest plasmon lies at 1.32 eV, where that polarisation's ε₁ rises through zero and ε₂, with the free electrons' part, is 1.9.", "Up to 8 eV, the mean ε₂ of the transitions between bands has local peaks of 7.0 at 2.0 eV, 4.0 at 3.9 eV and 3.5 at 5.0 eV. For light polarised in the direction in which the crystal conducts best, the ε₂ of the transitions between bands is already over 1 at 0.3 eV, the lowest energy that is looked at, so no onset is given. But it falls under 1 higher up. Counting only energies below 5 eV, it stays there longest from 0.54 eV, and that stretch ends at 1.20 eV. It is over 1 at the plasmon, so no clear window, in which it would stay under 1, opens there.", "At 633 nm, by axis, ε is −0.41 + 4.1i along b, 6.0 + 4.4i along c and 9.9 + 12i perpendicular to the bc plane. Depending on the polarisation, the reflectance runs from 24 to 40%, a contrast of 17 points by the unrounded values.", "Between 0.5 and 5 eV, a small sphere of it in water absorbs with its most prominent peak at 1.08 eV, where its cross-section for each volume is 26 μm² per μm³ and ε is −3.6 + 1.5i for the polarisation that absorbs most. By 5 eV that cross-section has risen further, to 32. The sphere's plasmon needs ε₁ near −3.5 and a small ε₂.", "From 0.52 eV to 1.19 eV the crystal is hyperbolic: ε₁ is negative for one polarisation and positive for another, and in both larger in size than ε₂. The loss matters least at 0.84 eV, where ε is −11 + 2.0i along b and 4.8 + 0.80i at 33° from c. Its lower end is set by the positive ε₁, and just beyond it ε is 4.0 + 4.2i at 50° from a. Its upper end is set by the negative ε₁, and just beyond it ε is −1.6 + 1.7i along b."]}, "run_times": {"this_property": ["r²SCAN single point with independent-particle optics (10 atoms, 288 k-points, 144-point k-mesh for the optics, 128 bands, k·p interpolation between the k-points): 29 s on 16 vCPUs (Intel Xeon)."]}}